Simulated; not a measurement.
{"formula": "La3Ge", "space_group": "P4_2/n", "property": "magnetic moments under pressure", "method": {"name": "r²SCAN, from cells of slightly less and more volume with the shape and atoms relaxed, at 0 K", "program": "dft", "known_error": "In our tests of r²SCAN on three strongly magnetic metals, the net moment's fall with pressure was within 12% of the measured one in two of them, but three times too small in YFe₂, and in 29 crystals whose d ln m/d ln V was 1 or more, another meta-GGA found no magnetic order in half, and typically differed by a factor of two in the rest."}, "notes": ["The remaining notes are on the crystal's structure and ground state.", "r²SCAN can give a metal moments that are too large, or that the real one lacks, and can choose the wrong order."], "caution": "Some of these results are doubtful; see the notes after them.", "structure": {"origin_choice": 2, "cell": {"a": 12.829, "c": 6.288}, "sites": [["La", "8g", 0.0276, 0.5714, 0.24], ["La", "8g", 0.1106, 0.2206, 0.0225], ["La", "8g", 0.1385, 0.6657, 0.7214], ["Ge", "8g", 0.0466, 0.2072, 0.5308]], "relaxed_in": "r²SCAN", "starting_structure": "a calculated one from the Open Quantum Materials Database"}, "values": {"log_moment_slope_with_log_volume": 1.76, "hydrostatic_bulk_modulus_GPa": 41.8}, "ground_state": {"method": "r²SCAN", "program": "dft", "energy_above_hull_meV_per_atom": 11, "magnetic_order": "ferrimagnetic"}, "notes_on_the_results": {"notes": ["With 2% less and more volume (steps of 0.02 in ln V), and the shape and atoms relaxed, in the same magnetic order, the pressure changes by +0.86 and −0.82 GPa, which is a bulk modulus of 41.8 GPa. Each 1% of volume changes a by 0.35% and c by 0.30%.", "The integral of the spin density's size, which is 0.50 μB per atom, changes by −3.80% when squeezed and by +3.26% when stretched, so d ln m/d ln V is 1.76. The net moment changes by −0.030 and +0.026 μB per formula unit.", "Its elastic constants didn't settle whether the structure is mechanically stable, and these results are for it with its symmetry kept.", "The remaining notes are on the crystal's structure and ground state.", "In its magnetic order, a distortion shifts atoms by up to 0.08 Å, which is averaged out in the structure that is given."]}, "run_times": {"this_property": ["r²SCAN relaxation in a fixed cell, with its SCF unconverged, 7 runs (32 atoms, 90 k-points, spin-polarised): 31 to 42 min each on 16 vCPUs (AMD EPYC), summing to 4.2 h.", "r²SCAN relaxation in a fixed cell, 7 runs (32 atoms, 90 k-points, spin-polarised): from 39 min (2 steps) to 1.7 h (3 steps) on 32 vCPUs, summing to 8.3 h.", "Together these used 333 vCPU-hours."]}}